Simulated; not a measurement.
{"series": "GaN with 8 Ca on cation sites and 8 Si on cation sites, in a cell of 48 formula units, as a film", "what_changes": "the strain", "about": "These values are gathered from the members' own records, and the series may have further members that aren't given here. A pair of members is compared in the methods that have both. The methods disagree on it if two put it in opposite orders, each by more than any stated margin, and it's otherwise too close to tell if one is within that margin. Signs are counted likewise. A percentage is null where the mean size is within the margin. Agreement between methods doesn't show that they're right.", "quantities": [{"quantity": "the wurtzite phase's gap, in eV", "methods_and_checks": ["DFT, from structures that the learned potential PET-MAD proposed. Each semilocal functional has its own relaxations, and any other method is a single point on those of r²SCAN+rVV10. A film is a bulk cell, strained from its own composition's stress-free wurtzite phase. The gap counts a defect's level. The nearest checks against measurements follow. The HSE06 gap, against AlScN, AlBN, AlYN and ZnMgO films: 12% off on 13 values (mark 10%); the changes are 39% off; 7 of 8 go the right way. This missed our marks."], "members": [{"member": "-2%", "r²SCAN+rVV10": 1.88, "r²SCAN": 1.87, "PBEsol": 1.45, "LDA": 1.67, "HSE06": 2.74}, {"member": "0%", "r²SCAN+rVV10": 1.79, "r²SCAN": 1.78, "PBEsol": 1.37, "LDA": 1.58, "HSE06": 2.65}, {"member": "2%", "r²SCAN+rVV10": 1.66, "r²SCAN": 1.65, "PBEsol": 1.25, "LDA": 1.45, "HSE06": 2.51}], "agreement": {"margin": 0.03, "all methods": {"on_each_member's_sign": {"agree": 3, "disagree": 0}, "on_each_pair's_order": {"agree": 3, "disagree": 0}}, "r²SCAN against r²SCAN+rVV10": {"on_each_member's_sign": {"agree": 3, "disagree": 0}, "on_each_pair's_order": {"agree": 3, "disagree": 0}, "mean_difference": -0.01, "mean_absolute_difference_as_percent_of_the_mean_size": 0.6, "mean_absolute_difference_in_changes_between_members_as_percent_of_their_mean_size": 0.0}, "PBEsol against r²SCAN+rVV10": {"on_each_member's_sign": {"agree": 3, "disagree": 0}, "on_each_pair's_order": {"agree": 3, "disagree": 0}, "mean_difference": -0.42, "mean_absolute_difference_as_percent_of_the_mean_size": 23.6, "mean_absolute_difference_in_changes_between_members_as_percent_of_their_mean_size": 9.1}, "LDA against r²SCAN+rVV10": {"on_each_member's_sign": {"agree": 3, "disagree": 0}, "on_each_pair's_order": {"agree": 3, "disagree": 0}, "mean_difference": -0.21, "mean_absolute_difference_as_percent_of_the_mean_size": 11.8, "mean_absolute_difference_in_changes_between_members_as_percent_of_their_mean_size": 0.0}, "HSE06 against r²SCAN+rVV10": {"on_each_member's_sign": {"agree": 3, "disagree": 0}, "on_each_pair's_order": {"agree": 3, "disagree": 0}, "mean_difference": 0.857, "mean_absolute_difference_as_percent_of_the_mean_size": 48.2, "mean_absolute_difference_in_changes_between_members_as_percent_of_their_mean_size": 4.5}}}, {"quantity": "the barrier to uniform reversal by the layered hexagonal structure, in meV per formula unit", "methods_and_checks": ["DFT, from structures that the learned potential PET-MAD proposed. Each semilocal functional has its own relaxations, and any other method is a single point on those of r²SCAN+rVV10. A film is a bulk cell, strained from its own composition's stress-free wurtzite phase. A barrier is its top over the starting state, so it leaves out the larger climb from any lower structure on the way. Barriers have no measured values. The nearest checks against measurements follow, for r²SCAN+rVV10. The steepest slope of a uniform reversal's energy against its polarisation, in stress-free cells, against alloy films' coercive fields: 4.0 times as large on 9 values (mark 50%). This missed our marks. In clamped AlScN it's 6 times. Films switch by nuclei and moving walls. That slope's relative changes, against those of coercive fields: the changes are 39% off; 12 of 14 go the right way. This met our marks."], "members": [{"member": "-2%", "r²SCAN+rVV10": 542.4, "r²SCAN": 524.4, "PBEsol": 508.6, "LDA": 535.4, "HSE06": 529.9}, {"member": "0%", "r²SCAN+rVV10": 507.4, "r²SCAN": 502.1, "PBEsol": 474.7, "LDA": 491.7, "HSE06": 514.3}, {"member": "2%", "r²SCAN+rVV10": 430.1, "r²SCAN": 432.4, "PBEsol": 396.7, "LDA": 407.3, "HSE06": 441.3}], "agreement": {"margin": 2.0, "all methods": {"on_each_member's_sign": {"agree": 3, "disagree": 0}, "on_each_pair's_order": {"agree": 3, "disagree": 0}}, "r²SCAN against r²SCAN+rVV10": {"on_each_member's_sign": {"agree": 3, "disagree": 0}, "on_each_pair's_order": {"agree": 3, "disagree": 0}, "mean_difference": -7.0, "mean_absolute_difference_as_percent_of_the_mean_size": 1.7, "mean_absolute_difference_in_changes_between_members_as_percent_of_their_mean_size": 18.1}, "PBEsol against r²SCAN+rVV10": {"on_each_member's_sign": {"agree": 3, "disagree": 0}, "on_each_pair's_order": {"agree": 3, "disagree": 0}, "mean_difference": -33.3, "mean_absolute_difference_as_percent_of_the_mean_size": 6.8, "mean_absolute_difference_in_changes_between_members_as_percent_of_their_mean_size": 1.0}, "LDA against r²SCAN+rVV10": {"on_each_member's_sign": {"agree": 3, "disagree": 0}, "on_each_pair's_order": {"agree": 3, "disagree": 0}, "mean_difference": -15.2, "mean_absolute_difference_as_percent_of_the_mean_size": 3.1, "mean_absolute_difference_in_changes_between_members_as_percent_of_their_mean_size": 14.1}, "HSE06 against r²SCAN+rVV10": {"on_each_member's_sign": {"agree": 3, "disagree": 0}, "on_each_pair's_order": {"agree": 3, "disagree": 0}, "mean_difference": 1.87, "mean_absolute_difference_as_percent_of_the_mean_size": 2.1, "mean_absolute_difference_in_changes_between_members_as_percent_of_their_mean_size": 21.1}}}, {"quantity": "the barrier on the lowest free path found, in meV per formula unit", "methods_and_checks": ["DFT, from structures that the learned potential PET-MAD proposed. Each semilocal functional has its own relaxations, and any other method is a single point on those of r²SCAN+rVV10. A film is a bulk cell, strained from its own composition's stress-free wurtzite phase. A barrier is its top over the starting state, so it leaves out the larger climb from any lower structure on the way. On a free path the rows of atoms needn't reverse in step, so its barrier depends on the cell's size. The main method is r²SCAN+rVV10. The other methods have only the saddle that is highest in the main one. Barriers have no measured values. The nearest checks against measurements follow, for r²SCAN+rVV10. The steepest slope of a uniform reversal's energy against its polarisation, in stress-free cells, against alloy films' coercive fields: 4.0 times as large on 9 values (mark 50%). This missed our marks. In clamped AlScN it's 6 times. Films switch by nuclei and moving walls. That slope's relative changes, against those of coercive fields: the changes are 39% off; 12 of 14 go the right way. This met our marks."], "members": [{"member": "-2%", "r²SCAN+rVV10": 85.8, "r²SCAN": 80.4, "PBEsol": 80.9, "LDA": 87.5, "HSE06": 78.3}, {"member": "0%", "r²SCAN+rVV10": 88.6, "r²SCAN": 85.0, "PBEsol": 82.1, "LDA": 86.5, "HSE06": 84.8}, {"member": "2%", "r²SCAN+rVV10": 78.8, "r²SCAN": 75.7, "PBEsol": 72.7, "LDA": 76.4, "HSE06": 75.7}], "agreement": {"margin": 2.0, "all methods": {"on_each_member's_sign": {"agree": 3, "disagree": 0}, "on_each_pair's_order": {"agree": 2, "disagree": 0, "too_close_to_tell": 1}}, "r²SCAN against r²SCAN+rVV10": {"on_each_member's_sign": {"agree": 3, "disagree": 0}, "on_each_pair's_order": {"agree": 3, "disagree": 0}, "mean_difference": -4.03, "mean_absolute_difference_as_percent_of_the_mean_size": 4.8, "mean_absolute_difference_in_changes_between_members_as_percent_of_their_mean_size": 23.5}, "PBEsol against r²SCAN+rVV10": {"on_each_member's_sign": {"agree": 3, "disagree": 0}, "on_each_pair's_order": {"agree": 2, "disagree": 0, "too_close_to_tell": 1}, "mean_difference": -5.83, "mean_absolute_difference_as_percent_of_the_mean_size": 6.9, "mean_absolute_difference_in_changes_between_members_as_percent_of_their_mean_size": 16.3}, "LDA against r²SCAN+rVV10": {"on_each_member's_sign": {"agree": 3, "disagree": 0}, "on_each_pair's_order": {"agree": 2, "disagree": 0, "too_close_to_tell": 1}, "mean_difference": -0.933, "mean_absolute_difference_as_percent_of_the_mean_size": 2.4, "mean_absolute_difference_in_changes_between_members_as_percent_of_their_mean_size": 41.8}, "HSE06 against r²SCAN+rVV10": {"on_each_member's_sign": {"agree": 3, "disagree": 0}, "on_each_pair's_order": {"agree": 3, "disagree": 0}, "mean_difference": -4.8, "mean_absolute_difference_as_percent_of_the_mean_size": 5.7, "mean_absolute_difference_in_changes_between_members_as_percent_of_their_mean_size": 44.9}}}, {"quantity": "the polarisation that reverses by the layered hexagonal structure, in μC/cm²", "methods_and_checks": ["DFT, from structures that the learned potential PET-MAD proposed. Each semilocal functional has its own relaxations, and any other method is a single point on those of r²SCAN+rVV10. A film is a bulk cell, strained from its own composition's stress-free wurtzite phase. The nearest checks against measurements follow, for r²SCAN+rVV10. The polarisation, against the remanent one of AlScN, AlBN, AlYN, AlGdN, GaScN and ZnMgO films: 7% off on 15 values (mark 10%); the changes are 37% off; 6 of 6 go the right way. This met our marks."], "members": [{"member": "-2%", "r²SCAN+rVV10": 135.9, "r²SCAN": 134.9, "PBEsol": 135.5, "LDA": 138.5}, {"member": "0%", "r²SCAN+rVV10": 127.4, "r²SCAN": 126.7, "PBEsol": 127.0, "LDA": 129.6}, {"member": "2%", "r²SCAN+rVV10": 119.8, "r²SCAN": 119.4, "PBEsol": 119.4, "LDA": 121.5}], "agreement": {"margin": 0.3, "all methods": {"on_each_member's_sign": {"agree": 3, "disagree": 0}, "on_each_pair's_order": {"agree": 3, "disagree": 0}}, "r²SCAN against r²SCAN+rVV10": {"on_each_member's_sign": {"agree": 3, "disagree": 0}, "on_each_pair's_order": {"agree": 3, "disagree": 0}, "mean_difference": -0.7, "mean_absolute_difference_as_percent_of_the_mean_size": 0.5, "mean_absolute_difference_in_changes_between_members_as_percent_of_their_mean_size": 3.7}, "PBEsol against r²SCAN+rVV10": {"on_each_member's_sign": {"agree": 3, "disagree": 0}, "on_each_pair's_order": {"agree": 3, "disagree": 0}, "mean_difference": -0.4, "mean_absolute_difference_as_percent_of_the_mean_size": 0.3, "mean_absolute_difference_in_changes_between_members_as_percent_of_their_mean_size": 0.0}, "LDA against r²SCAN+rVV10": {"on_each_member's_sign": {"agree": 3, "disagree": 0}, "on_each_pair's_order": {"agree": 3, "disagree": 0}, "mean_difference": 2.17, "mean_absolute_difference_as_percent_of_the_mean_size": 1.7, "mean_absolute_difference_in_changes_between_members_as_percent_of_their_mean_size": 5.6}}}]}